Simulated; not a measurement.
{"material": "amorphous SiO₂/largely crystalline HfO₂ with an oxide layer of 50% La and 50% Pr", "family": "dipole layers between amorphous silica and largely crystalline hafnia", "design": {"dopant": "Pr", "codopant": "La", "share": 50}, "added_cations_1e14_per_cm2": {"La": 3.63, "Pr": 3.63}, "method": "Learned potentials made this structure. NEP89 quenched the two films, and PET-MAD relaxed them, and then, with every mass set to 25 u, melted the middle of the stack at 5000 K, held it at 3200 K for 4.5 ps, cooled it to 1400 K in 9 ps and then to 100 K, and relaxed it. r²SCAN in our DFT code at 500 eV (PAW, Γ point, dipole correction) then relaxed it for up to 12 steps, towards 0.12 eV/Å. Atoms tagged 0 stayed where the potentials put them, and those tagged 2 moved as one body. The undoped stacks' and crystalline oxides' values were calculated beforehand in our DFT code, with the same PAW files. A threshold shift is the vacuum step of a blank, which is the same stack with a layer of HfO₂, less this stack's. The learned potential is poor for open 4f shells, so it melted La in place of Pr, and only the DFT relaxation tells the two apart. There Pr is trivalent, with its 4f electrons held in the core, so their levels are left out of the gap.", "check_against_measurements": "This method missed its check: for six elements, differences between mean shifts were 0.32 V off, where 0.25 was allowed and predicting no change gives 0.44. That supports a large change's direction, and not its size. The other quantities are unchecked. No measured shift was compared for Pr.", "limits": "There is no silicon channel, gate metal or fixed charge, and the layer was put at the interface by hand. The potentials have no explicit long-range electrostatics. PET-MAD's energies favour large dipoles more than r²SCAN's do, so it probably exaggerates differences between layers. The slab's free faces can set its gap. The melt's height is fixed by an assumed volume for each oxide, which the added thickness mostly repeats.", "note": "This is one small glass. Its step scatters from glass to glass by 0.6 to 1.2 V, depending on the layer, so only the mean of many is a prediction. A state's shares are as our DFT code divides it among the atoms, and another division would give other shares.", "caution": "Some of these results are doubtful; see the notes after them.", "zero_of_the_shifts": "The blank only adds HfO₂ to HfO₂, which should shift nothing, yet its vacuum step lies 0.26 ± 0.05 V from that of the stack with no layer, for an unknown cause. So the zero of these shifts is unsure by about that much, and those from the blank were mostly more negative than the measured ones.", "threshold_shift_of_all_cells_V": {"mean": -0.665, "standard_error": 0.074, "cells": 126, "mean_from_the_stack_with_no_layer": -0.4}, "r2SCAN": {"vacuum_step_hafnia_less_silica_eV": -0.343, "slab_gap_eV": 4.209, "highest_filled_state_shares": {"Si": 0.01, "O": 0.95, "Hf": 0.02, "Pr": 0.01, "La": 0.01}, "lowest_empty_state_shares": {"Si": 0.05, "O": 0.48, "Hf": 0.06, "Pr": 0.24, "La": 0.18}, "threshold_shift_V": -1.522, "largest_force_left_eV_per_angstrom": 0.081, "dopants": {"La": {"effective_coordination_number": 5.06, "oxygen_bond_angstrom": 2.385, "share_of_its_oxygens_on_Si": 0.45, "share_of_its_oxygens_on_Hf": 0.5}, "Pr": {"effective_coordination_number": 5.93, "oxygen_bond_angstrom": 2.451, "share_of_its_oxygens_on_Si": 0.56, "share_of_its_oxygens_on_Hf": 0.39}}, "Si_O_Si_bridges": 40, "oxygens_on_one_Si": 16, "O_O_bonds": 0}, "structure_from_the_learned_potentials": {"cell_angstrom": [10.5, 10.5, 30.0], "elements": "Si O O O O Si O Si O O O O O O O O Si O O O O Si Si O Si Si Si Si O O O O O O O O O Si O O O Si Si O O O Si O Si Si Si Si O O Si O O O O O O O Si Si O O Si Si O Si O O O O O O O Hf O O O O O O Hf Hf Hf Hf Hf Hf Hf O O Hf Hf Hf Hf Hf Hf Hf Hf Hf Hf O O O O O Hf O O O Hf O O Hf O O O O O O O O O O O O O Hf O O Hf O O O O O Hf O O O O O O O O Pr Pr La O La O O Pr O O O La O O O La Pr", "tags": "00000110011001011111111110001000100000011011111001110100100101001111111022111212111212111222212111111221221221112122111222122212221122221112211211111111111111111111", "positions_angstrom": [[9.438, 1.567, 7.573], [3.667, 6.087, 7.732], [10.252, 8.343, 5.952], [7.912, 2.169, 7.726], [0.241, 3.894, 8.854], [0.308, 7.367, 12.598], [6.14, 8.958, 14.525], [0.986, 3.529, 7.481], [6.335, 0.138, 7.487], [6.293, 6.422, 12.153], [5.976, 3.842, 11.312], [3.45, 8.221, 9.256], [4.907, 9.695, 5.596], [1.234, 2.227, 10.979], [9.073, 8.654, 8.452], [2.341, 1.838, 17.037], [6.866, 5.579, 16.77], [7.757, 1.856, 11.401], [10.239, 4.504, 11.228], [3.804, 2.639, 15.081], [0.426, 8.738, 13.496], [6.191, 7.561, 10.953], [9.016, 1.078, 12.18], [9.819, 6.422, 13.491], [9.626, 4.689, 9.727], [6.342, 1.71, 7.843], [2.511, 9.424, 8.666], [1.383, 8.343, 6.156], [9.344, 8.361, 15.73], [2.467, 2.821, 7.603], [5.47, 8.047, 7.536], [5.261, 2.635, 7.026], [6.601, 4.542, 13.776], [9.355, 0.16, 6.792], [1.267, 4.969, 6.807], [10.402, 2.577, 6.717], [9.43, 6.233, 9.192], [3.481, 10.419, 6.007], [10.253, 1.352, 8.967], [1.793, 10.338, 9.798], [5.441, 6.706, 9.762], [2.72, 5.62, 6.486], [3.748, 1.433, 16.156], [8.159, 3.963, 9.781], [6.113, 2.104, 9.418], [5.592, 8.895, 11.548], [0.513, 3.291, 11.998], [7.583, 8.795, 6.207], [6.082, 9.27, 6.672], [7.039, 2.979, 10.442], [0.276, 8.945, 15.149], [9.178, 7.703, 9.818], [2.229, 6.995, 5.722], [10.054, 0.274, 11.229], [9.071, 9.065, 6.863], [2.196, 9.582, 5.437], [1.625, 3.989, 12.933], [1.453, 8.596, 7.762], [3.56, 4.339, 5.819], [7.742, 7.825, 10.529], [3.37, 10.364, 7.648], [10.28, 7.788, 11.064], [4.518, 7.212, 8.545], [3.714, 2.834, 6.506], [9.87, 2.388, 12.808], [8.377, 5.781, 16.168], [2.553, 5.307, 13.233], [5.705, 4.915, 12.512], [5.039, 1.688, 17.173], [0.646, 0.905, 10.22], [8.295, 0.06, 13.138], [3.457, 1.497, 5.576], [0.227, 9.83, 22.536], [3.731, 2.056, 22.745], [3.557, 8.75, 19.018], [8.826, 1.756, 17.036], [6.829, 6.151, 18.298], [7.23, 0.584, 24.125], [5.399, 3.466, 20.89], [7.225, 9.83, 22.538], [1.986, 3.44, 20.836], [5.513, 5.998, 20.479], [0.451, 8.747, 18.851], [5.477, 6.991, 24.556], [7.217, 4.847, 20.437], [3.729, 0.582, 24.124], [8.899, 2.17, 19.123], [7.246, 10.04, 20.448], [1.992, 7.425, 19.229], [1.978, 8.421, 23.021], [8.978, 3.174, 23.041], [8.976, 4.548, 24.51], [1.979, 1.734, 24.56], [0.3, 1.628, 16.582], [5.478, 8.421, 23.021], [0.199, 10.008, 20.408], [2.003, 2.117, 19.26], [5.449, 2.114, 19.266], [5.347, 7.636, 19.01], [3.769, 4.882, 20.377], [3.688, 10.087, 20.513], [7.227, 5.84, 24.135], [3.727, 5.841, 24.135], [5.449, 8.686, 20.826], [8.977, 6.99, 24.556], [5.476, 9.795, 24.488], [8.999, 8.723, 20.85], [1.976, 4.548, 24.509], [5.479, 3.173, 23.041], [3.694, 1.039, 19.148], [1.795, 6.609, 12.552], [0.598, 6.109, 18.321], [0.227, 5.84, 24.134], [0.315, 0.964, 18.635], [3.726, 4.581, 22.556], [0.229, 0.584, 24.124], [5.763, 6.33, 15.82], [5.283, 8.569, 17.191], [8.967, 5.876, 20.174], [0.227, 4.582, 22.554], [5.478, 4.549, 24.509], [7.228, 4.582, 22.555], [1.927, 8.649, 20.937], [0.228, 2.059, 22.745], [8.981, 9.793, 24.489], [1.977, 6.99, 24.554], [3.874, 10.482, 15.481], [3.728, 7.304, 22.739], [0.227, 7.304, 22.737], [8.978, 8.42, 23.021], [9.046, 3.441, 20.889], [2.639, 5.547, 14.85], [1.98, 3.173, 23.041], [8.979, 1.733, 24.563], [7.228, 7.304, 22.738], [7.23, 2.058, 22.746], [7.118, 0.922, 18.846], [0.018, 3.392, 15.673], [0.209, 4.769, 20.323], [5.481, 1.733, 24.563], [1.979, 9.795, 24.489], [1.952, 5.947, 20.604], [9.002, 0.724, 20.516], [3.723, 9.829, 22.536], [0.195, 3.411, 18.823], [3.696, 6.257, 18.613], [6.711, 1.346, 14.897], [0.36, 5.699, 15.878], [3.993, 8.171, 15.49], [9.057, 7.506, 18.494], [3.751, 3.562, 18.831], [4.147, 4.33, 16.455], [4.081, 5.094, 12.693], [7.223, 3.417, 19.069], [6.708, 10.402, 16.661], [1.855, 0.7, 20.717], [0.388, 0.047, 15.44], [5.513, 0.702, 20.751], [8.014, 3.108, 15.051], [7.162, 8.8, 18.858], [1.459, 8.017, 15.811], [6.466, 4.029, 16.638], [5.964, 0.187, 13.067], [7.652, 7.249, 14.233]]}, "structure_after_r2SCAN": {"cell_angstrom": [10.5, 10.5, 30.0], "elements": "Si O O O O Si O Si O O O O O O O O Si O O O O Si Si O Si Si Si Si O O O O O O O O O Si O O O Si Si O O O Si O Si Si Si Si O O Si O O O O O O O Si Si O O Si Si O Si O O O O O O O Hf O O O O O O Hf Hf Hf Hf Hf Hf Hf O O Hf Hf Hf Hf Hf Hf Hf Hf Hf Hf O O O O O Hf O O O Hf O O Hf O O O O O O O O O O O O O Hf O O Hf O O O O O Hf O O O O O O O O Pr Pr La O La O O Pr O O O La O O O La Pr", "tags": "00000110011001011111111110001000100000011011111001110100100101001111111022111212111212111222212111111221221221112122111222122212221122221112211211111111111111111111", "positions_angstrom": [[9.438, 1.567, 7.573], [3.667, 6.087, 7.732], [10.252, 8.343, 5.952], [7.912, 2.169, 7.726], [0.241, 3.894, 8.854], [0.317, 7.379, 12.498], [6.064, 8.972, 14.334], [0.986, 3.529, 7.481], [6.335, 0.138, 7.487], [6.132, 6.572, 12.12], [5.961, 3.93, 11.246], [3.45, 8.221, 9.256], [4.907, 9.695, 5.596], [1.23, 2.192, 10.973], [9.073, 8.654, 8.452], [2.158, 1.802, 16.797], [6.651, 5.589, 16.562], [7.736, 1.905, 11.382], [10.188, 4.454, 11.215], [3.606, 2.707, 14.882], [0.517, 8.713, 13.425], [6.176, 7.624, 10.852], [8.972, 1.06, 12.149], [9.776, 6.452, 13.332], [9.61, 4.685, 9.712], [6.342, 1.71, 7.843], [2.511, 9.424, 8.666], [1.383, 8.343, 6.156], [9.371, 8.187, 15.57], [2.467, 2.821, 7.603], [5.47, 8.047, 7.536], [5.261, 2.635, 7.026], [6.673, 4.728, 13.635], [9.355, 0.16, 6.792], [1.267, 4.969, 6.807], [10.402, 2.577, 6.717], [9.43, 6.233, 9.192], [3.481, 10.419, 6.007], [10.253, 1.352, 8.967], [1.789, 10.331, 9.796], [5.477, 6.673, 9.704], [2.72, 5.62, 6.486], [3.558, 1.448, 15.891], [8.133, 3.98, 9.718], [6.1, 2.118, 9.409], [5.565, 9.02, 11.245], [0.484, 3.252, 11.98], [7.583, 8.795, 6.207], [6.082, 9.27, 6.672], [7.02, 3.019, 10.418], [0.262, 8.927, 15.065], [9.189, 7.706, 9.802], [2.229, 6.995, 5.722], [10.005, 0.25, 11.195], [9.071, 9.065, 6.863], [2.196, 9.582, 5.437], [1.603, 3.971, 12.878], [1.453, 8.596, 7.762], [3.56, 4.339, 5.819], [7.768, 7.788, 10.55], [3.37, 10.364, 7.648], [10.325, 7.852, 10.981], [4.518, 7.212, 8.545], [3.714, 2.834, 6.506], [9.854, 2.34, 12.786], [8.183, 5.779, 16.004], [2.497, 5.311, 13.142], [5.667, 5.01, 12.433], [4.819, 1.666, 16.956], [0.625, 0.879, 10.223], [8.223, 0.045, 13.079], [3.457, 1.497, 5.576], [-0.016, 9.841, 22.29], [3.489, 2.067, 22.499], [3.329, 8.759, 18.786], [8.62, 1.727, 16.814], [6.597, 6.156, 18.089], [6.987, 0.595, 23.879], [5.162, 3.484, 20.65], [6.983, 9.841, 22.292], [1.749, 3.46, 20.608], [5.266, 6.014, 20.245], [0.21, 8.769, 18.603], [5.235, 7.002, 24.31], [6.972, 4.862, 20.199], [3.487, 0.593, 23.878], [8.67, 2.176, 18.91], [7.024, 10.046, 20.209], [1.756, 7.454, 18.935], [1.736, 8.432, 22.775], [8.736, 3.185, 22.795], [8.734, 4.559, 24.264], [1.737, 1.745, 24.314], [0.116, 1.651, 16.397], [5.236, 8.432, 22.775], [-0.027, 10.018, 20.17], [1.783, 2.12, 19.06], [5.227, 2.115, 19.058], [5.117, 7.662, 18.768], [3.526, 4.912, 20.146], [3.453, 10.09, 20.278], [6.985, 5.851, 23.889], [3.485, 5.852, 23.889], [5.224, 8.696, 20.581], [8.735, 7.0, 24.31], [5.234, 9.806, 24.242], [8.763, 8.732, 20.602], [1.734, 4.559, 24.264], [5.237, 3.184, 22.796], [3.471, 1.052, 18.943], [1.776, 6.579, 12.376], [0.358, 6.12, 18.049], [-0.015, 5.851, 23.888], [0.101, 0.978, 18.425], [3.484, 4.592, 22.31], [-0.014, 0.595, 23.878], [5.587, 6.38, 15.612], [5.062, 8.635, 16.986], [8.734, 5.874, 19.948], [-0.015, 4.593, 22.308], [5.235, 4.56, 24.263], [6.986, 4.593, 22.309], [1.689, 8.654, 20.679], [-0.014, 2.07, 22.499], [8.738, 9.804, 24.243], [1.734, 7.001, 24.308], [3.756, 10.525, 15.162], [3.486, 7.315, 22.493], [-0.015, 7.314, 22.491], [8.736, 8.43, 22.775], [8.818, 3.443, 20.645], [2.494, 5.636, 14.739], [1.738, 3.184, 22.795], [8.737, 1.744, 24.317], [6.985, 7.314, 22.492], [6.988, 2.069, 22.5], [6.897, 0.943, 18.628], [-0.17, 3.432, 15.514], [-0.025, 4.776, 20.084], [5.239, 1.744, 24.317], [1.737, 9.806, 24.243], [1.709, 5.971, 20.318], [8.777, 0.734, 20.292], [3.481, 9.84, 22.29], [-0.023, 3.414, 18.59], [3.48, 6.266, 18.337], [6.511, 1.438, 14.662], [0.179, 5.779, 15.7], [3.866, 8.174, 15.237], [8.811, 7.513, 18.284], [3.506, 3.571, 18.616], [3.906, 4.352, 16.335], [4.046, 5.096, 12.661], [6.998, 3.43, 18.84], [6.446, 10.47, 16.453], [1.624, 0.711, 20.504], [0.216, 0.031, 15.311], [5.291, 0.711, 20.528], [7.887, 3.136, 14.918], [6.937, 8.826, 18.607], [1.469, 8.086, 15.787], [6.23, 4.047, 16.432], [5.846, 0.213, 12.902], [7.572, 7.214, 14.094]]}, "notes_on_the_results": {"known_limit": "Where our DFT code holds a lanthanide's 4f shell in the core, it uses pslibrary's PAW files with an added f projector. That projector was set by agreement with VASP, so a repeat in VASP isn't wholly independent. "}, "run_times": ["melt and quench of 2 cells with the learned potential PET-MAD, 64 runs (164 atoms): 2,612 to 6,873 s each on 4 vCPUs (AMD EPYC, Intel Xeon).", "r²SCAN relaxation in our DFT code, 126 runs (164 atoms): 172 to 1,145 s each on 16 vCPUs (AMD EPYC, Intel Xeon).", "HSE06 single point in our DFT code, 4 runs (164 atoms): 485 to 807 s each on 16 vCPUs (AMD EPYC, Intel Xeon)."]}